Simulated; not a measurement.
{"formula": "YInS3", "space_group": "Ama2", "property": "piezoelectric response", "method": {"name": "r²SCAN+rVV10, from the Berry phases and stresses of strained cells, the Born charges and the vibrations at Γ, at 0 K, with the response to a field in r²SCAN", "program": "dft", "known_error": "In our tests of r²SCAN on three crystals like wurtzite, d₃₃ was 2 to 20% from the measured one, and a soft crystal's coefficients, or those whose electrons' and atoms' parts largely cancel, can be much further off."}, "notes": ["The coefficients are the independent ones of one domain, in Voigt's notation, with x along a and y in the plane of a and b. e is for a held strain, and d for a free crystal. Both change sign in the inverted crystal.", "The remaining notes are on the crystal's structure and ground state.", "The gap in r²SCAN+rVV10 is typically 20 to 30% too narrow, by our tests."], "caution": "Some of these results are doubtful; see the notes after them.", "values": {"largest_longitudinal_e_C_per_m2": null, "largest_longitudinal_d_pC_per_N": null, "largest_shear_d_pC_per_N": null, "size_of_hydrostatic_d_pC_per_N": null, "largest_longitudinal_g_mV_m_per_N": null, "largest_thickness_coupling_k2_percent": null, "largest_shear_thickness_coupling_k2_percent": null, "largest_clamped_film_e31f_C_per_m2": null, "largest_harvesting_figure_GPa": null, "e_C_per_m2": null, "d_pC_per_N": null}, "structure": {"cell": {"a": 4.044, "b": 20.574, "c": 6.527}, "sites": [["Y", "4b", 0.25, 0.1706, 0], ["In", "4b", 0.25, 0.3838, 0.0576], ["S", "4b", 0.25, 0.0697, 0.7198], ["S", "4b", 0.25, 0.2763, 0.2554], ["S", "4b", 0.25, 0.3911, 0.6892]], "relaxed_in": "r²SCAN+rVV10", "starting_structure": "a guess, made by putting other elements into a known structure and scaling its cell"}, "ground_state": {"method": "r²SCAN+rVV10", "program": "dft", "energy_above_hull_meV_per_atom": 71, "magnetic_order": "none"}, "notes_on_the_results": {"notes": ["No reliable coefficients were found. With the atoms free, the lowest eigenvalue of the elastic constants, which counts a shear's constant twice, is −16.8 GPa, and still −8.6 GPa with the vibrations and strains stiffened by their likely error, so in this method the structure is mechanically unstable. The lowest eigenvalue belongs to the strain ε₄, with x along a and y in the plane of a and b. What the strained cells gave in r²SCAN+rVV10 follows. Those numbers are for a cell that is held in this shape, and don't count as results. Elastic constants, with the atoms free and no field: C₁₁ = 88.2, C₁₂ = 15.9, C₁₃ = 26.3, C₂₂ = 21.6, C₂₃ = 8.9, C₃₃ = 79.4, C₄₄ = −8.4, C₅₅ = 23.0 and C₆₆ = 15.7 GPa. Piezoelectric stress coefficients, with x along a and y in the plane of a and b: e₁₅ = 0.15, e₂₄ = −0.13, e₃₁ = 0.12, e₃₂ = 0.06 and e₃₃ = −0.13 C/m²."]}, "run_times": {"this_property": ["r²SCAN+rVV10 finite-difference Γ-point phonons with their ground state (10 atoms, 60 k-points): 98 s on 16 vCPUs (Intel Xeon).", "r²SCAN DFPT permittivity and Born charges with their ground state (10 atoms, 60 k-points, further k-points of its own for the field's response): 17 s on 16 vCPUs (Intel Xeon).", "r²SCAN+rVV10 single point with Berry-phase polarisation, 7 runs (10 atoms, 96 k-points): 33 to 41 s each on 4 vCPUs (Intel Xeon), summing to 4.4 min.", "Together these used 48 vCPU-minutes."]}}